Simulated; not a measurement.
{"formula": "Sr2In12Ga", "space_group": "P4/nbm", "property": "Bader charges", "method": {"name": "r²SCAN, with Bader's analysis of the density", "program": "our DFT code", "known_error": "In our tests on over 100 crystals, our DFT code's and VASP's mean charges of an element differed by 0.01 e in the median, and by about 0.3 e at most, in perchlorates, where our DFT code's match a calculation with all the electrons."}, "notes": ["Sites are numbered by element in the order of the structure's list, and are given only where an element's atoms differ by 0.05 e or more.", "A Bader charge is not an oxidation state: in a salt it's usually smaller, and in an alloy it also counts how the atoms share the space.", "Our own script averages the atoms' charges, and gives any maximum of the density on a bond between two like atoms of a non-metal or metalloid to those atoms.", "Electrons between the atoms, as in an electride, count as an atom's unless the density has a maximum there."], "values": {"mean_charges_e": {"Sr": 1.4, "In": -0.2, "Ga": -0.36}, "charges_of_unlike_sites_e": {"In1": -0.51, "In2": -0.37, "In3": -0.06, "In4": -0.11}, "mean_basin_volumes_Å3": {"Sr": 22.6, "In": 29.5, "Ga": 21.3}}, "structure": {"origin_choice": 2, "cell": {"a": 6.968, "c": 17.324}, "sites": [["Sr", "4h", 0.75, 0.25, 0.2483], ["In", "4g", 0.25, 0.25, 0.1816], ["In", "4g", 0.25, 0.25, 0.3444], ["In", "8m", 0.0001, 0.9999, 0.0871], ["In", "8m", 0.0825, 0.9175, 0.5698], ["Ga", "2c", 0.75, 0.25, 0]], "relaxed_in": "r²SCAN", "starting_structure": "a calculated one from the Alexandria database"}, "ground_state": {"method": "r²SCAN", "program": "our DFT code", "energy_above_hull_meV_per_atom": 10, "magnetic_order": "none"}, "run_times": {"this_property": ["Our DFT code, r²SCAN single point with Bader charges (30 atoms, 100 k-points): 59 s on 16 vCPUs (Intel Xeon)."]}}